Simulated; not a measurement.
{"formula": "C11H15NO4", "space_group": "P2_1", "property": "effective masses", "method": {"name": "r²SCAN+rVV10 without spin–orbit coupling or phonons, as the bare bands' conductivity masses, averaged over each edge's carriers at 300 K", "program": "The DFT code and BoltzTraP2 26.3.1"}, "notes": ["A carrier's mass is the harmonic mean over directions.", "The distance to the next band is the least at one k-point, among the states within 0.1 eV of the edge.", "A density-of-states mass gives the effective density of states at 300 K, and can lie under the conductivity mass where a band isn't parabolic.", "Values are capped at 50 mₑ. A heavier mass is only rough, and the interpolation's noise can make it far too light.", "Coordinates of k are in the reciprocal axes of the conventional cell.", "The remaining notes are on the crystal's structure and ground state.", "In a crystal of molecules, the gap in r²SCAN+rVV10 was typically 35 to 45% narrower than by G₀W₀ in our tests."], "values": {"electron_mass_mₑ": 13, "electron_masses_by_direction_mₑ": {"along b": 7.6, "at 3° from a": 11, "at 3° from the normal to the ab plane": "over 50"}, "electron_density_of_states_mass_mₑ": 8.2, "effective_density_of_conduction_states_at_300_K_per_cm3": 5.9e+20, "conduction_bottom_at": "zone-boundary point k = (0.5, 0, 0)", "distance_to_the_next_conduction_band_eV": 0.0, "hole_mass_mₑ": 15, "hole_masses_by_direction_mₑ": {"along b": 9.6, "at 3° from a": 12, "at 3° from the normal to the ab plane": "over 50"}, "hole_density_of_states_mass_mₑ": 9.4, "effective_density_of_valence_states_at_300_K_per_cm3": 7.3e+20, "valence_top_at": "zone-boundary point k = (0.5, 0, −0.5)", "distance_to_the_next_valence_band_eV": 0.0}, "structure": {"cell": {"a": 6.641, "b": 7.67, "c": 10.57, "beta": 98.99}, "sites": [["C", "2a", 0.0221, -0.0018, 0.057], ["C", "2a", 0.0624, 0.5959, 0.739], ["C", "2a", 0.108, 0.5, 0.8525], ["C", "2a", 0.1192, 0.195, 0.281], ["C", "2a", 0.2033, 0.0935, 0.0799], ["C", "2a", 0.2015, 0.5928, 0.6408], ["C", "2a", 0.2517, 0.1911, 0.1906], ["C", "2a", 0.2959, 0.6942, 0.2683], ["C", "2a", 0.3083, 0.0529, 0.7269], ["C", "2a", 0.4079, 0.6916, 0.1544], ["C", "2a", 0.4099, 0.0441, 0.6085], ["H", "2a", 0.0159, 0.4221, 0.0299], ["H", "2a", 0.0496, 0.2788, 0.4349], ["H", "2a", 0.2005, 0.5788, 0.2709], ["H", "2a", 0.2029, 0.8112, 0.2683], ["H", "2a", 0.2086, 0.9407, 0.7301], ["H", "2a", 0.2491, 0.4268, 0.8683], ["H", "2a", 0.2173, 0.1728, 0.7259], ["H", "2a", 0.307, 0.0907, 0.0102], ["H", "2a", 0.2997, 0.6784, 0.0662], ["H", "2a", 0.2993, 0.0526, 0.5211], ["H", "2a", 0.3592, 0.6858, 0.4641], ["H", "2a", 0.3909, 0.2665, 0.2074], ["H", "2a", 0.4924, 0.8137, 0.1512], ["H", "2a", 0.4728, 0.3093, 0.6051], ["H", "2a", 0.4996, 0.9253, 0.6076], ["O", "2a", 0.1682, 0.2948, 0.3863], ["O", "2a", 0.1561, 0.6958, 0.5445], ["O", "2a", 0.3536, 0.4952, 0.6552], ["O", "2a", 0.4566, 0.0465, 0.8398], ["N", "2a", 0.4459, 0.6931, 0.3892]], "relaxed_in": "r²SCAN+rVV10", "starting_structure": "a measured one from the Crystallography Open Database"}, "ground_state": {"method": "r²SCAN+rVV10", "program": "dft", "energy_above_hull_meV_per_atom": 163, "magnetic_order": "none"}, "notes_on_the_results": {"notes": ["Electrons, whose edge lies at the zone-boundary point k = (0.5, 0, 0): 7.63 mₑ along b, 11.4 at 3° from a and 60 at 3° from the normal to the ab plane, with a harmonic mean of 12.8. Their density-of-states mass, with all bands and valleys, is 8.20 mₑ. At the edge's own wavevector, the next band lies 0.19 eV higher. Among the states within 0.1 eV of the edge, that vertical distance falls to zero.", "Holes, whose edge lies at the zone-boundary point k = (0.5, 0, −0.5): 9.62 mₑ along b, 12.3 at 3° from a and 75 at 3° from the normal to the ab plane, with a harmonic mean of 15.1. Their density-of-states mass, with all bands and valleys, is 9.43 mₑ. At the edge's own wavevector, the next band lies 0.16 eV lower. Among the states within 0.1 eV of the edge, that vertical distance falls to zero.", "The remaining notes are on the crystal's structure and ground state.", "Its volume ends 6% smaller than in the measured structure from which it began. The calculation leaves out thermal and zero-point expansion."], "on_the_method": {"known_error": "We have no test on crystals of molecules or on bands as narrow as its electrons' and holes', whose masses depend strongly on the functional, and whose real carriers often hop as small polarons."}}, "run_times": {"this_property": ["r²SCAN+rVV10 single point with band energies, 5 runs (62 atoms, 24 k-points): from 9 s (bands at 9 k-points) to 2.8 min (bands at 320 k-points) on 16 vCPUs, summing to 6.5 min.", "BoltzTraP2, band interpolation and Boltzmann transport (62 atoms, 4 bands, 129 irreducible k-points): 3 s on 4 vCPUs (AMD EPYC).", "Together these used 1.7 vCPU-hours."]}}